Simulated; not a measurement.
{"formula": "LaY2Pd", "space_group": "Pnma", "property": "magnetic moments under pressure", "method": {"name": "r²SCAN, from cells of slightly less and more volume with the shape and atoms relaxed, at 0 K", "program": "dft", "known_error": "In our tests of r²SCAN on three strongly magnetic metals, the net moment's fall with pressure was within 12% of the measured one in two of them, but three times too small in YFe₂, and in 29 crystals whose d ln m/d ln V was 1 or more, another meta-GGA found no magnetic order in half, and typically differed by a factor of two in the rest."}, "caution": "The crystal's structure or ground state is in some doubt; see the notes after the results.", "structure": {"cell": {"a": 7.18, "b": 10.163, "c": 6.563}, "sites": [["La", "4c", 0.0341, 0.25, 0.137], ["Y", "8d", 0.1718, 0.0642, 0.6749], ["Pd", "4c", 0.3839, 0.25, 0.9275]], "relaxed_in": "r²SCAN", "starting_structure": "a calculated one from the Alexandria database"}, "values": {"log_moment_slope_with_log_volume": 1.36, "hydrostatic_bulk_modulus_GPa": 47.1}, "ground_state": {"method": "r²SCAN", "program": "dft", "energy_above_hull_meV_per_atom": 12, "magnetic_order": "ferromagnetic", "kind_of_order_is_decided_in_this_method": false}, "notes_on_the_results": {"notes": ["With 2% less and more volume (steps of 0.02 in ln V), and the shape and atoms relaxed, in the same magnetic order, the pressure changes by +0.97 and −0.91 GPa, which is a bulk modulus of 47.1 GPa. Each 1% of volume changes a by 0.30%, b by 0.44% and c by 0.26%.", "The integral of the spin density's size, which is 0.32 μB per atom, changes by −3.13% when squeezed and by +2.30% when stretched, so d ln m/d ln V is 1.36. The net moment changes by −0.024 and +0.016 μB per formula unit.", "The remaining notes are on the crystal's structure and ground state.", "DFT often gives a metal weak moments that the real one lacks, so this one's may not be real."]}, "run_times": {"this_property": ["r²SCAN relaxation in a fixed cell, 6 runs (16 atoms, 200 k-points, spin-polarised): from 92 s (3 steps) to 5.3 min (5 steps) on 16 vCPUs, summing to 22 min."]}}